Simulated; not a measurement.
{"formula": "KBaFeF6", "space_group": "P312", "property": "orbital make-up of the electronic states", "method": {"name": "r²SCAN+U (U = 2.5 eV on Fe), with Löwdin's projections of the states", "program": "our DFT code", "known_error": "In our tests on eleven compounds of Cr to Ni, VASP's U, which acts on other orbitals than our DFT code's, gave the d states 1 to 9 points more of the valence edge, in one made the lowest empty state another band's, and moved the d states' centre up by up to 0.4 eV and the anion's p down by up to 0.6 in the five where those were compared, while another choice of orbitals often changes a share by 10 to 60% of itself."}, "notes": ["Our DFT code projects the states on free atoms' orbitals, made orthogonal by Löwdin's method, and our own script averages over energy, so counts and shares are approximate.", "A shell's centre is the mean energy of the middle 80% of its filled states, over all its element's atoms, and its marks are the means around their 10% and 90% points. Its count includes its share of the bonds, so a formally empty shell has one too.", "What a shell has below the lowest energy that is counted, as in the 2s bands of N, O and F, is left out, so its count can be short.", "Energies are from the valence-band top, and states are counted down to −12 eV, or −17 for K 3p and Ba 5p. A shell may have gaps between its marks, so its centre is a mean and needn't be a level. Weight in a distant band can pull a mark far out, and the centre too.", "The U lowers the filled states of the shell that it acts on and raises the empty ones, so these figures depend on its size.", "The shares of the highest filled and the lowest empty state are means over any states that are degenerate with them. Those within 0.3 eV can differ, since a flatter band nearby can outweigh that state.", "The rest of the states lies in shells that aren't named, such as most elements' outer s, or in no orbital, as between the atoms. Most metals' empty p shells aren't projected on, so their neighbours' counts and shares take in part of that weight.", "The empty d shell of Ba is projected on for the shares, and not for the counts.", "The d shell of Ba is wide enough to take in part of the neighbours' states, so its weight in the filled states can be too high.", "These states are calculated without spin–orbit coupling, which would split Ba 5p.", "The remaining notes are on the crystal's structure and ground state.", "In our tests on five chlorides and bromides, the gap in r²SCAN with a U was up to 1.5 eV too narrow. We have tested no fluoride, whose gap may be several eV too narrow.", "r²SCAN+U can choose the wrong magnetic order, or give one to a crystal that really has none."], "caution": "The crystal's structure or ground state is in some doubt; see the notes after the results.", "structure": {"cell": {"a": 5.998, "c": 5.22}, "sites": [["K", "1a", 0, 0, 0], ["Ba", "1d", "1/3", "2/3", 0.5], ["Fe", "1e", "2/3", "1/3", 0], ["F", "6l", 0.4083, 0.0579, 0.7864]], "relaxed_in": "r²SCAN+U (U = 2.5 eV on Fe)", "starting_structure": "a calculated one from the Alexandria database"}, "values": {"filled_shells": {"K 3p": {"electrons_per_atom": 6.0, "centre_eV": -9.76, "lower_mark_eV": -9.8, "upper_mark_eV": -9.7}, "Ba 5p": {"electrons_per_atom": 5.9, "centre_eV": -9.23, "lower_mark_eV": -9.3, "upper_mark_eV": -8.2}, "Fe 3d": {"electrons_per_atom": 5.5, "centre_eV": -4.82, "lower_mark_eV": -5.8, "upper_mark_eV": -1.0}, "F 2p": {"electrons_per_atom": 5.8, "centre_eV": -1.69, "lower_mark_eV": -3.3, "upper_mark_eV": -0.7}}, "shares_within_0.3_eV_of_the_valence_band_top_percent": {"F 2p": 71, "Fe 3d": 24, "Ba 5d": 1, "the rest": 3}, "shares_within_0.3_eV_of_the_conduction_band_bottom_percent": {"Fe 3d": 92, "F 2p": 7}, "shares_of_the_highest_filled_state_percent": {"F 2p": 72, "Fe 3d": 24, "the rest": 3}, "shares_of_the_lowest_empty_state_percent": {"Fe 3d": 92, "F 2p": 7, "Ba 5d": 1, "the rest": 1}}, "ground_state": {"method": "r²SCAN+U", "program": "our DFT code", "energy_above_hull_meV_per_atom": 70, "magnetic_order": "antiferromagnetic", "kind_of_order_is_decided_in_this_method": false}, "notes_on_the_results": {"notes": ["The highest energy at which K 3p holds most of the states is −9.71 eV, and the next band begins 0.40 eV above that. The highest energy at which Ba 5p holds most of the states is −9.16 eV, and the next band begins 3.35 eV above that.", "The remaining notes are on the crystal's structure and ground state.", "The magnetic order is undecided, since the lowest states are too close to rank with confidence.", "The gap depends on the order: in r²SCAN+U and on the same k-points, another state, with a net moment of 5.0 μB per formula unit, has a gap that is 0.13 eV narrower."]}, "run_times": {"this_property": ["Our DFT code, r²SCAN+U single point with density of states, 2 runs (18 atoms, 75 k-points, 726-point k-mesh for the density of states, spin-polarised): 63 to 67 s each on 16 vCPUs (Intel Xeon).", "Of these, the runs added for the analysis of the shells (methods run: r²SCAN+U) used 18 vCPU-minutes.", "Of these, the runs added for the analysis of the band edges (methods run: r²SCAN+U) used 17 vCPU-minutes.", "A calculation may also rest on runs that weren't added for it."]}}